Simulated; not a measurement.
{"step": "SiH3N(CH3)2* → N(CH3)2* + SiH3*", "covered_by": "Br*, 12 in the cell, or 8.8 a nm²", "face": "C54-TiSi₂(111)", "about": "Part of a network of reactions for the thermal atomic layer deposition of TiSi2 on itself. The slab was cut from the crystal at rev-vdW-DF2's lattice (a = 4.805, b = 8.267, c = 8.541 Å), and is 6.9 Å thick, with its lowest 42% of atoms held and Si outermost. In rev-vdW-DF2 it had the lowest surface energy of 26 endings of 9 low-index faces that aren't polar, each in its smallest cell, at chemical potentials midway between those of the film's equilibria with its two neighbouring solids. In rev-vdW-DF2's tests of this slab with Cl, CO and an adatom, a finer k-mesh than the energies' moved an energy of adsorption by up to 0.01 eV (1.1%), a wider cell (where the site was the same) by 0.006 eV (0.5%), and more held layers by 0.04 eV (3.5%), where the percentages are of those energies' mean size. The film is taken to be this form of the crystal, though it may grow in another, or be amorphous.", "method": "Plane-wave PAW DFT in our DFT code. rev-vdW-DF2 made the structures and vibrations, from starts that learned potentials proposed, and r²SCAN+rVV10, optB88-vdW and RPBE are single points on those structures. optB88-vdW is close kin to rev-vdW-DF2, so their agreement shows little. RPBE has no dispersion, so it binds large fragments too weakly, to the slab and to each other. A star marks what is adsorbed. Energies are electronic, with no zero-point energy unless they say so. PET-MAD ran with D3 dispersion. The slab is Ti24Si48, with its lowest 30 atoms held, in a cell of 1.36 nm² by 25 Å, with a dipole correction. Its k-mesh is 2×2 shifted for structures and 3×3 for energies, which are extrapolated from a Gaussian smearing of 0.2 eV. Each energy had a search for lower electronic states. rev-vdW-DF2's also tested for a magnet, and the other methods have spin only where it found one. In a bond or a structure the slab's atoms are marked (s) and the layer's (l), and z is from the slab's highest atom under the layer alone. Atoms count as bonded within 1.22 times the sum of their covalent radii plus 0.1 Å, and hollows of different stacking aren't told apart. Wavenumbers are with the slab held still, so by the reduced mass the stretch of a bond to one of its atoms is too low, by up to about half where that atom is much the lighter. The layer is held still too, so the stretch of a heavy atom's bond to one of its light atoms can be several times too low. The layer's copies are spectators, and whatever the equation names is added to them. Every structure has that same count, which stay whole on the slab but are arranged anew, and its energy is taken against the layer alone, as its own search arranged it, which needn't be the lowest way. What is added can squeeze the spectators into the rest of a small cell, which can cost more than on a wide face at this coverage. Only a metal atom that is added, bare or in a complex, may bond to spectators, and not if one of its ligands is their like. Any other bond to one counts as another species, and so as another step. Whether such a layer would form, or last at a process's temperature, isn't tested here. Each reactant and product is at its lowest found, in a cell of its own with the whole layer. But SiH3N(CH3)2* was sought by landing the free molecule, so a lower form may lie behind a barrier. A path may pass through such a form, and the values still count from the given one.", "the_layer_alone_in_rev-vdW-DF2": {"copies_by_their_bonds": {"Br to 1 Si and 1 Ti": 5, "Br to 1 Si": 4, "Br to 1 Si and 2 Ti": 2, "Br to 2 Si and 1 Ti": 1}, "it_rebuilds_the_face": "It moves atoms of the slab by up to about 1.8 Å."}, "search": "The learned potential PET-MAD began 36 scans and 80 guesses with the bonds half made, tried tops in 64 further arrangements of the spectators, and refined the lowest. DFT tried 1 of its lowest paths, and a lower one may exist. Moves between sites, of the spectators too, are taken to be faster than the step.", "known_errors": ["Against 15 barriers of small molecules on Ru, Rh, Ir and NiAl, derived from measurements (three are those of functionals that match molecular beams, one of them RPBE), the mean absolute error was 0.41 eV (46% of the mean size) in rev-vdW-DF2, 0.50 (55%) in r²SCAN+rVV10, 0.35 (39%) in optB88-vdW and 0.16 (18%) in RPBE. On average rev-vdW-DF2 put the 7 from the gas 0.56 eV (77%) too low, the 5 splittings on the surface 0.29 eV (31%) too low and the 3 recombinations 0.28 eV (22%) too high. In rev-vdW-DF2, 29 differences between them of over 0.2 eV (0.87 on average) were 58% off, and 86% had the right sign. So rev-vdW-DF2 missed our pass mark (0.2 eV and 25%, with differences under 50% off and 85% right in sign). RPBE met it. Trends between faces are barely tested. No measured case had a halogen, a precursor or a large ligand, or was on Mo or a silicide.", "That check is of clean faces. Among spectators only two values were checked, water's binding among O on Ru and CO's barrier to burning among O on Rh (with 0.44 of a layer, against the measured 0.5), and the mean absolute error was 0.18 eV (20% of the mean size) in rev-vdW-DF2, 0.33 (37%) in r²SCAN+rVV10, 0.18 (21%) in optB88-vdW and 0.27 (30%) in RPBE. These are too few for a pass.", "A lower arrangement may exist. A fragment that is no step's reactant has seldom had such a start.", "Of 161 random states and tops on covered faces, a search twice as long from another seed found one lower by over 0.1 eV for 29 (18%), by 1.12 eV at most, and only a higher one for 25. It found one for 1 of the 2 that had none.", "In 14 random cases with no spin in the narrower cells, VASP's r²SCAN+rVV10 gave the saddles' heights over their two ends within 0.008 eV of this program's on average (1.0% of their mean size), and 0.04 eV at worst."], "outcome": "On the lowest proposed path DFT couldn't converge this step's saddle, so the barrier is only an estimate, which may be too high or too low. The top is no stationary point: DFT relaxed it with its reacting coordinates held where PET-MAD's path was highest, and with springs on any other bond within the adsorbate that was about to part. ", "in_rev-vdW-DF2": {"apart": {"SiH3N(CH3)2*": "it lies clear of the slab", "SiH3*": "Si to 1 Si"}, "at_the_top": {"bonds_to_the_slab_Å": {"N5–Si(s)": [1.92], "Si10–Si(s)": [2.72, 2.92], "Si10–Ti(s)": [3.0], "H12–Ti(s)": [1.88]}, "own_bonds_Å": {"C1–N5": 1.5, "N5–C6": 1.5, "N5–Si10": 1.9, "Si10–H11": 1.5, "Si10–H12": 1.77, "Si10–H13": 1.49}, "bader_charge_e": -0.35, "bader_charges_e": {"C1": 0.26, "N5": -1.52, "C6": 0.26, "Si10": 2.12}, "work_function_eV": {"the_layer_alone": 5.2, "with_it": 4.57}, "to_the_nearest_spectators_Å": ["H8–Br(l) 2.55", "H3–Br(l) 2.61", "H3–Br(l) 2.70"]}}, "notes": ["SiH3N(CH3)2* is bound differently on the clean face (N to 1 Si; Si to 1 Si and 1 Ti; H to 1 Ti), so the two faces' values are of unlike states.", "The clean face's top is no saddle.", "The two faces' tops are bound in unlike ways, so their difference includes a change of path.", "In RPBE the reactant lies above the free molecule at this structure, so barriers and rates from that state mean little there."], "doubts": ["Some of these results are doubtful; see the notes after them."], "notes_on_the_results": {"doubts": ["SiH3N(CH3)2*, with the layer, moves an atom of the slab by about 1.75 Å, so it doesn't simply lie on the face as that was cut.", "In rev-vdW-DF2 1 of 6 starts of SiH3N(CH3)2* didn't stay as they were. The lowest of those moved an atom of the surface by 2.6 Å, 0.38 eV below the given state, which may be short-lived.", "On PET-MAD 14 of 112 starts of SiH3N(CH3)2* broke up, so it may split where it reaches the slab, as most of those starts put it in a ready hole in the layer. Its state is only the lowest that stayed whole.", "In rev-vdW-DF2 1 of 5 starts of SiH3N(CH3)2* on the clean face didn't stay as they were. The lowest of those became SiH2N(CH3)2* + H*, 0.27 eV above the given state, which may be short-lived.", "SiH3*, with the layer, moves an atom of the slab by about 2.11 Å, so it doesn't simply lie on the face as that was cut.", "In rev-vdW-DF2 2 of 4 starts of SiH3* didn't stay as they were. The lowest of those moved an atom of the surface by 2.7 Å, 0.30 eV below the given state, which may be short-lived.", "The top, with the layer, moves an atom of the slab by about 2.04 Å, so it doesn't simply lie on the face as that was cut.", "The layer itself may not last. In rev-vdW-DF2 a structure of it in which one of the slab's atoms left its site lay 0.65 eV lower, and was set aside."]}, "run_times": ["a search for a fragment's layers with the learned potential PET-MAD (96 atoms): 2,700 s on 16 vCPUs (AMD EPYC).", "anneals by molecular dynamics, and relaxations with a learned potential, and not DFT (84 atoms): 110 s on one shared H100.", "relaxations with a learned potential, and not DFT (84 atoms): 3 s on one shared H100.", "rev-vdW-DF2 relaxation of a slab in our DFT code, 5 runs (84 atoms): 79 to 191 s each on 16 vCPUs (AMD EPYC, Intel Xeon).", "rev-vdW-DF2 single point on a slab in our DFT code, with a search for lower electronic states, 4 runs (84 to 97 atoms): 20 to 773 s each on 16 vCPUs (AMD EPYC, Intel Xeon).", "a search for a fragment's poses with the learned potential PET-MAD (85 atoms): 1,448 s on 16 vCPUs (AMD EPYC).", "a search for a step's saddles with the learned potential PET-MAD, 2 runs (85 to 97 atoms): 876 to 2,091 s each on 16 vCPUs (AMD EPYC).", "a search for a fragment's poses among spectators with the learned potential PET-MAD (97 atoms): 1,503 s on 16 vCPUs (Intel Xeon).", "rev-vdW-DF2 search for a saddle and its ends in our DFT code, with the learned potential PET-MAD choosing the steps (97 atoms): 990 s on 16 vCPUs (AMD EPYC).", "r²SCAN+rVV10 single point on a slab in our DFT code, with a search for lower electronic states, 2 runs (84 to 97 atoms): 154 to 221 s each on 16 vCPUs (AMD EPYC, Intel Xeon).", "optB88-vdW single point on a slab in our DFT code, with a search for lower electronic states, 2 runs (84 to 97 atoms): 135 to 188 s each on 16 vCPUs (Intel Xeon).", "RPBE single point on a slab in our DFT code, with a search for lower electronic states, 2 runs (84 to 97 atoms): 41 to 77 s each on 16 vCPUs (AMD EPYC, Intel Xeon).", "rev-vdW-DF2 force constants of an adsorbate by finite differences in our DFT code, 3 runs (97 atoms): 482 to 560 s each on 16 vCPUs (Intel Xeon)."]}